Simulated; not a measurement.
{"material": "Sn(100) on LaScO₃(100) (orthorhombic perovskite structure)", "family": "metal films on oxides and halides", "design": {"metal": "Sn(100)", "substrate": "LaScO3(100)"}, "interface": "Sn(100) on LaScO₃(100) (orthorhombic perovskite structure)", "metal_structure": "β-tin", "model": "A clean film on a clean face, at 0 K. It is strained to a common cell with at least six of its atoms to a layer, and never to a smaller one or a multiple of that, even where the two lattices match, so it usually meets the face at many different sites. The work of adhesion is the work to part them, or twice the metal's surface energy if that is less. The contact angle follows from it by the Young–Dupré equation.", "method": "r²SCAN+rVV10 with PAW at 450 eV, in the DFT code. The learned potential PET-MAD searched for the face's reconstruction and the film's placing, and DFT relaxed the lowest that it found, with the ceramic's lower half held and the film's outer layers rigid. There is no dipole correction. Each material's crystal and surface energy, and an insulator's band edges, were calculated once beforehand, and aren't among this design's timed runs.", "check_against_measurements": {"summary": "The work of adhesion was compared with published wetting, mostly read at second hand (Harding 1970, Ogino 1973, Li 1992, Gladkikh 2015, and others). Nearly all is of liquid drops, whose works were divided by 0.78, the median ratio of the liquids' measured tensions to the calculated surface energies. On 46 pairs, changes were 0.73 J/m² off, against 0.84 for predicting none, but changes of substrate alone were no better than predicting none, and Fe, Co and Ni on silica came out about 1 J/m² too low. So the least change is supported only for a change of metal. A single contact angle, fitted to all pairs, does better, at 0.60. Pairs that reacted in the laboratory were left out, though some are allowed here, such as Ti on MgO. The angle was not scored, and the height and the barrier are unchecked. Three pairs that were found later, on Y₂O₃ and BaTiO₃, were missed by 0.4 to 0.6 J/m², and leave those figures nearly as they are. Only 16 of the listed crystals were compared, so the rest are unchecked, as are films of Sb, Bi and compounds.", "properties": {"work of adhesion": {"bar": "missed, with an error in a change of 0.73 J/m² where at most 0.45 was allowed, and 73% of signs right where 80% were needed", "least_change_taken_as_resolved": "0.8 J/m²"}}, "failed": {"a work of adhesion's change between two substrates": "an error in a change of 0.68 J/m², against a bar of 0.45 and 0.60 for predicting no change"}}, "work_of_adhesion_J_per_m2": 0.86, "work_to_part_J_per_m2": 0.86, "work_to_part_before_sides_relax_J_per_m2": 1.16, "work_to_part_by_PET_MAD_J_per_m2": 0.57, "contact_angle_degrees": 63, "metal_surface_energy_J_per_m2": 0.59, "ceramic_surface_energy_mean_of_both_faces_J_per_m2": 1.45, "first_layer_above_highest_ceramic_atom_angstrom": 2.11, "first_layer_to_nearest_ceramic_atom": {"Sn–O": {"least_angstrom": 2.19, "mean_angstrom": 2.97}, "Sn–La": {"least_angstrom": 3.47, "mean_angstrom": 3.69}, "Sn–Sc": {"least_angstrom": 3.33, "mean_angstrom": 3.69}}, "in_the_top_angstrom_of_a_cell_of_the_bare_face": "4 O, 1 La and 2 Sc", "area_angstrom2": 91.4, "film_principal_strains": [0.0233, -0.0345], "angle_as_laid_between_film_shortest_in_plane_bond_and_face_shortest_repeat_degrees": 15.9, "k_mesh": [5, 2, 1], "electron_barrier_with_HSE06_edges_eV": 2.13, "ceramic_HSE06_gap_on_its_mesh_eV": 5.86, "barrier_range_over_the_middle_atoms_eV": 0.24, "barrier_definition": "The bulk's HSE06 conduction edge, lined up on the electrostatic potential at the slab's middle atoms, less the slab's r²SCAN+rVV10 Fermi level. The range is the span of those atoms' line-ups. That span is between single sites of a thin, relaxed slab, and isn't the mean's error. In 173 test designs the innermost atoms alone moved the mean by at most about 0.25 eV.", "bulk_HSE06_and_r2SCAN_edges_seconds_on_16_CPUs": 309, "crystals": ["LaScO₃ is indexed in Pnma, with a = 5.776 Å, b = 8.071 Å, c = 5.665 Å, as DFT relaxed it. It started from the Crystallography Open Database's entry 1532823, which PET-MAD relaxed first."], "structure_relaxed_by_PET_MAD": {"cell_angstrom": [[0.0, 5.665, 0.0], [-16.143, 0.0, 0.0], [0.0, 0.0, 32.693]], "elements": ["O", "O", "O", "O", "La", "La", "O", "O", "Sc", "Sc", "Sc", "Sc", "O", "O", "La", "La", "O", "O", "O", "O", "O", "O", "O", "O", "La", "La", "O", "O", "Sc", "Sc", "Sc", "Sc", "O", "O", "La", "La", "O", "O", "O", "O", "O", "O", "O", "O", "La", "La", "O", "O", "Sc", "Sc", "Sc", "Sc", "O", "O", "La", "La", "O", "O", "O", "O", "O", "O", "O", "O", "La", "La", "O", "O", "Sc", "Sc", "Sc", "Sc", "O", "O", "La", "La", "O", "O", "O", "O", "Sn", "Sn", "Sn", "Sn", "Sn", "Sn", "Sn", "Sn", "Sn", "Sn", "Sn", "Sn", "Sn", "Sn", "Sn", "Sn", "Sn", "Sn", "Sn", "Sn", "Sn", "Sn", "Sn", "Sn", "Sn", "Sn", "Sn", "Sn", "Sn", "Sn", "Sn", "Sn", "Sn", "Sn", "Sn", "Sn", "Sn", "Sn", "Sn", "Sn"], "positions_angstrom": [[-4.155, 0.891, 5.501], [-12.227, 0.891, 5.501], [-7.952, 0.891, 5.5], [-16.024, 0.891, 5.5], [-2.018, 0.109, 6.211], [-10.09, 0.109, 6.211], [-6.054, 3.338, 6.114], [-14.126, 3.338, 6.114], [-16.042, 2.668, 6.434], [-7.97, 2.668, 6.434], [-4.138, 2.668, 6.433], [-12.209, 2.668, 6.433], [-2.018, 2.457, 6.499], [-10.09, 2.457, 6.499], [-6.055, 5.635, 6.536], [-14.126, 5.635, 6.536], [-3.653, 4.466, 7.526], [-11.725, 4.466, 7.526], [-0.382, 4.466, 7.526], [-8.454, 4.466, 7.526], [-4.447, 1.719, 8.154], [-12.518, 1.719, 8.154], [-7.659, 1.718, 8.153], [-15.73, 1.718, 8.153], [-2.019, 2.933, 8.971], [-10.09, 2.933, 8.971], [-6.054, 5.099, 9.076], [-14.125, 5.099, 9.076], [-16.12, 5.636, 9.234], [-8.049, 5.636, 9.234], [-4.059, 5.636, 9.233], [-12.13, 5.636, 9.233], [-2.018, 0.529, 9.326], [-10.09, 0.529, 9.326], [-6.054, 2.774, 9.602], [-14.125, 2.774, 9.602], [-3.618, 3.99, 10.446], [-11.69, 3.99, 10.446], [-0.418, 3.99, 10.446], [-8.489, 3.99, 10.446], [-4.425, 1.153, 10.986], [-12.498, 1.139, 11.024], [-7.679, 1.153, 10.986], [-15.755, 1.137, 11.031], [-1.997, 5.619, 11.839], [-10.111, 5.618, 11.84], [-6.053, 3.345, 12.069], [-14.128, 3.374, 12.0], [0.002, 2.833, 12.194], [-8.108, 2.824, 12.15], [-4.0, 2.825, 12.152], [-12.113, 2.832, 12.19], [-2.003, 2.287, 12.373], [-10.107, 2.288, 12.378], [-6.053, 0.075, 12.376], [-14.125, 0.068, 12.453], [-3.614, 4.534, 13.314], [-11.734, 4.582, 13.288], [-0.387, 4.576, 13.309], [-8.489, 4.534, 13.305], [-4.405, 1.685, 13.898], [-12.531, 1.728, 13.99], [-7.7, 1.681, 13.897], [-15.731, 1.739, 14.005], [-2.046, 2.828, 14.812], [-10.062, 2.813, 14.816], [-6.054, 5.226, 14.743], [-14.131, 5.15, 14.874], [-0.077, 5.606, 15.035], [-8.133, 5.602, 14.979], [-3.975, 5.606, 14.99], [-12.035, 5.599, 15.016], [-2.03, 0.531, 15.125], [-10.081, 0.514, 15.102], [-6.051, 2.922, 15.122], [-14.118, 2.879, 15.43], [-3.913, 3.825, 16.029], [-11.802, 3.834, 16.047], [-0.354, 3.866, 16.105], [-8.189, 3.809, 16.002], [-7.967, 3.921, 18.143], [-11.239, 3.956, 18.155], [-14.24, 3.99, 18.722], [-17.224, 3.96, 18.173], [-20.511, 3.931, 18.15], [-9.165, 1.081, 18.305], [-12.365, 1.111, 18.203], [-15.523, 1.114, 18.193], [-18.718, 1.091, 18.302], [-22.022, 1.042, 18.042], [-6.04, 1.096, 21.017], [-9.295, 1.089, 21.218], [-12.502, 1.101, 21.176], [-15.749, 1.107, 21.174], [-18.994, 1.102, 21.216], [-7.176, 3.929, 21.368], [-10.424, 3.922, 21.368], [-13.551, 3.932, 21.454], [-16.926, 3.937, 21.376], [-20.113, 3.934, 21.361], [-7.941, 3.935, 24.259], [-11.17, 3.935, 24.259], [-14.398, 3.935, 24.259], [-17.627, 3.935, 24.259], [-20.856, 3.935, 24.259], [-8.749, 1.103, 24.259], [-11.977, 1.103, 24.259], [-15.206, 1.103, 24.259], [-18.434, 1.103, 24.259], [-21.663, 1.103, 24.259], [-6.327, 1.103, 27.192], [-9.556, 1.103, 27.192], [-12.784, 1.103, 27.192], [-16.013, 1.103, 27.192], [-19.241, 1.103, 27.192], [-7.134, 3.935, 27.192], [-10.363, 3.935, 27.192], [-13.591, 3.935, 27.192], [-16.82, 3.935, 27.192], [-20.048, 3.935, 27.192]]}, "structure_relaxed_by_DFT": {"cell_angstrom": [[0.0, 5.665, 0.0], [-16.143, 0.0, 0.0], [0.0, 0.0, 32.693]], "elements": ["O", "O", "O", "O", "La", "La", "O", "O", "Sc", "Sc", "Sc", "Sc", "O", "O", "La", "La", "O", "O", "O", "O", "O", "O", "O", "O", "La", "La", "O", "O", "Sc", "Sc", "Sc", "Sc", "O", "O", "La", "La", "O", "O", "O", "O", "O", "O", "O", "O", "La", "La", "O", "O", "Sc", "Sc", "Sc", "Sc", "O", "O", "La", "La", "O", "O", "O", "O", "O", "O", "O", "O", "La", "La", "O", "O", "Sc", "Sc", "Sc", "Sc", "O", "O", "La", "La", "O", "O", "O", "O", "Sn", "Sn", "Sn", "Sn", "Sn", "Sn", "Sn", "Sn", "Sn", "Sn", "Sn", "Sn", "Sn", "Sn", "Sn", "Sn", "Sn", "Sn", "Sn", "Sn", "Sn", "Sn", "Sn", "Sn", "Sn", "Sn", "Sn", "Sn", "Sn", "Sn", "Sn", "Sn", "Sn", "Sn", "Sn", "Sn", "Sn", "Sn", "Sn", "Sn"], "positions_angstrom": [[-4.155, 0.891, 5.501], [-12.227, 0.891, 5.501], [-7.952, 0.891, 5.5], [-16.024, 0.891, 5.5], [-2.018, 0.109, 6.211], [-10.09, 0.109, 6.211], [-6.054, 3.338, 6.114], [-14.126, 3.338, 6.114], [-16.042, 2.668, 6.434], [-7.97, 2.668, 6.434], [-4.138, 2.668, 6.433], [-12.209, 2.668, 6.433], [-2.018, 2.457, 6.499], [-10.09, 2.457, 6.499], [-6.055, 5.635, 6.536], [-14.126, 5.635, 6.536], [-3.653, 4.466, 7.526], [-11.725, 4.466, 7.526], [-0.382, 4.466, 7.526], [-8.454, 4.466, 7.526], [-4.447, 1.719, 8.154], [-12.518, 1.719, 8.154], [-7.659, 1.718, 8.153], [-15.73, 1.718, 8.153], [-2.019, 2.933, 8.971], [-10.09, 2.933, 8.971], [-6.054, 5.099, 9.076], [-14.125, 5.099, 9.076], [-16.12, 5.636, 9.234], [-8.049, 5.636, 9.234], [-4.059, 5.636, 9.233], [-12.13, 5.636, 9.233], [-2.018, 0.529, 9.326], [-10.09, 0.529, 9.326], [-6.054, 2.774, 9.602], [-14.125, 2.774, 9.602], [-3.618, 3.99, 10.446], [-11.69, 3.99, 10.446], [-0.418, 3.99, 10.446], [-8.489, 3.99, 10.446], [-4.428, 1.149, 10.978], [-12.508, 1.14, 11.004], [-7.683, 1.151, 10.975], [-15.761, 1.138, 11.012], [-2.003, 5.616, 11.862], [-10.118, 5.614, 11.865], [-6.058, 3.337, 12.055], [-14.135, 3.368, 12.001], [-0.002, 2.824, 12.195], [-8.11, 2.816, 12.15], [-4.01, 2.816, 12.154], [-12.123, 2.823, 12.186], [-2.011, 2.298, 12.335], [-10.111, 2.3, 12.336], [-6.059, 0.062, 12.381], [-14.136, 0.068, 12.457], [-3.65, 4.529, 13.298], [-11.757, 4.561, 13.271], [-0.386, 4.556, 13.302], [-8.467, 4.526, 13.285], [-4.406, 1.691, 13.9], [-12.541, 1.712, 13.954], [-7.722, 1.688, 13.896], [-15.745, 1.724, 13.976], [-2.058, 2.833, 14.803], [-10.08, 2.817, 14.797], [-6.067, 5.254, 14.737], [-14.145, 5.168, 14.868], [-0.086, 5.596, 15.028], [-8.15, 5.601, 14.964], [-3.984, 5.601, 14.98], [-12.052, 5.592, 15.0], [-2.039, 0.524, 15.043], [-10.1, 0.5, 14.99], [-6.068, 2.94, 15.119], [-14.128, 2.877, 15.397], [-3.928, 3.839, 16.029], [-11.818, 3.836, 16.011], [-0.383, 3.879, 16.104], [-8.2, 3.826, 15.996], [-8.13, 3.905, 18.187], [-11.324, 3.928, 18.197], [-14.374, 3.968, 18.678], [-17.394, 3.966, 18.181], [-20.685, 3.896, 18.179], [-9.078, 1.075, 18.22], [-12.247, 1.093, 18.112], [-15.435, 1.091, 18.124], [-18.668, 1.112, 18.271], [-21.892, 1.028, 18.021], [-6.081, 1.089, 20.94], [-9.308, 1.076, 21.111], [-12.528, 1.079, 21.029], [-15.811, 1.11, 21.035], [-18.999, 1.103, 21.143], [-7.103, 3.921, 21.219], [-10.352, 3.911, 21.229], [-13.482, 3.909, 21.348], [-16.876, 3.937, 21.244], [-20.027, 3.934, 21.228], [-7.895, 3.925, 24.126], [-11.124, 3.925, 24.126], [-14.352, 3.925, 24.126], [-17.581, 3.925, 24.126], [-20.81, 3.925, 24.126], [-8.702, 1.093, 24.126], [-11.931, 1.093, 24.126], [-15.16, 1.093, 24.126], [-18.388, 1.093, 24.126], [-21.617, 1.093, 24.126], [-6.281, 1.093, 27.06], [-9.51, 1.093, 27.06], [-12.738, 1.093, 27.06], [-15.967, 1.093, 27.06], [-19.195, 1.093, 27.06], [-7.088, 3.925, 27.06], [-10.317, 3.925, 27.06], [-13.545, 3.925, 27.06], [-16.774, 3.925, 27.06], [-20.002, 3.925, 27.06]]}, "run_times": ["search of a film's placings with PET-MAD (120 atoms): 76 s on 16 vCPUs (AMD EPYC).", "r²SCAN+rVV10 relaxation of a slab, 5 runs (40 to 120 atoms): 43 to 890 s each on 16 vCPUs (AMD EPYC, Intel Xeon).", "r²SCAN+rVV10 levels of a slab (120 atoms): 104 s on 16 vCPUs (AMD EPYC)."]}